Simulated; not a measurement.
{"formula": "(H3O)Ag(HSO4)2", "space_group": "P2_1/c", "property": "electric field gradients and quadrupole couplings", "method": {"name": "r²SCAN+rVV10", "program": "dft", "known_error": "In our tests on 74 crystals, 83 quadrupole couplings of various elements lay typically 10% from the measured ones, and within 25% four times in five, though small ones can be far off."}, "notes": ["The gradients are for atoms at rest. Vzz is the tensor's principal value of largest size. A coupling is the size of eQVzz/h, for the isotope's tabulated quadrupole moment Q (Stone, IAEA, INDC(NDS)-0833, 2021). A site's number counts its element's sites in the structure's order.", "Our tests had no ²H. Where water or a CH₃, NH₃ or NH₄ group turns, a measured coupling is an average, and can be far smaller.", "The remaining notes are on the crystal's structure and ground state.", "r²SCAN+rVV10 puts Cu's and Ag's filled d levels too high, so such a compound's gap is typically 0.8 to 1.5 eV too narrow, and can close."], "caution": "Some of these results are doubtful; see the notes after them.", "structure": {"cell": {"a": 6.819, "b": 12.979, "c": 8.057, "beta": 104.53}, "sites": [["Ag", "4e", 0.1003, 0.0354, 0.2765], ["H", "4e", 0.1542, 0.7207, 0.9618], ["H", "4e", 0.3217, 0.224, 0.5356], ["H", "4e", 0.359, 0.572, 0.4801], ["H", "4e", 0.4463, 0.2037, 0.2021], ["H", "4e", 0.4728, 0.1696, 0.71], ["S", "4e", 0.0033, 0.6948, 0.6217], ["S", "4e", 0.3941, 0.5229, 0.2326], ["O", "4e", 0.0863, 0.1147, -0.0012], ["O", "4e", 0.0854, 0.6541, 0.795], ["O", "4e", 0.1398, 0.2194, 0.381], ["O", "4e", 0.1934, 0.7406, 0.5741], ["O", "4e", 0.2358, 0.0063, 0.5856], ["O", "4e", 0.2803, 0.5752, 0.357], ["O", "4e", 0.45, 0.2317, 0.633], ["O", "4e", 0.4621, 0.0987, 0.3022], ["O", "4e", 0.503, 0.0676, 0.8246]], "relaxed_in": "r²SCAN+rVV10", "starting_structure": "a calculated one from the Materials Project"}, "values": {"sites": {"Ag": {"Vzz_1e21_V_per_m2": 5.07, "asymmetry": 0.67}, "H1": {"Vzz_1e21_V_per_m2": 2.47, "asymmetry": 0.16, "isotope": "2H", "quadrupole_coupling_size_MHz": 0.17, "highest_NQR_line_MHz": 0.135}, "H2": {"Vzz_1e21_V_per_m2": 2.05, "asymmetry": 0.2, "isotope": "2H", "quadrupole_coupling_size_MHz": 0.142, "highest_NQR_line_MHz": 0.113}, "H3": {"Vzz_1e21_V_per_m2": 2.7, "asymmetry": 0.17, "isotope": "2H", "quadrupole_coupling_size_MHz": 0.186, "highest_NQR_line_MHz": 0.147}, "H4": {"Vzz_1e21_V_per_m2": 2.4, "asymmetry": 0.14, "isotope": "2H", "quadrupole_coupling_size_MHz": 0.166, "highest_NQR_line_MHz": 0.13}, "H5": {"Vzz_1e21_V_per_m2": 2.55, "asymmetry": 0.18, "isotope": "2H", "quadrupole_coupling_size_MHz": 0.177, "highest_NQR_line_MHz": 0.14}, "S1": {"Vzz_1e21_V_per_m2": 4.06, "asymmetry": 0.36, "isotope": "33S", "quadrupole_coupling_size_MHz": 6.81, "highest_NQR_line_MHz": 3.48}, "S2": {"Vzz_1e21_V_per_m2": 5.05, "asymmetry": 0.55, "isotope": "33S", "quadrupole_coupling_size_MHz": 8.48, "highest_NQR_line_MHz": 4.45}, "O1": {"Vzz_1e21_V_per_m2": 13.1, "asymmetry": 0.11, "Vzz_axis": "towards a neighbouring S", "isotope": "17O", "quadrupole_coupling_size_MHz": 8.12, "highest_NQR_line_MHz": 2.43}, "O2": {"Vzz_1e21_V_per_m2": 13.2, "asymmetry": 0.23, "Vzz_axis": "towards a neighbouring S", "isotope": "17O", "quadrupole_coupling_size_MHz": 8.15, "highest_NQR_line_MHz": 2.42}, "O3": {"Vzz_1e21_V_per_m2": 13.3, "asymmetry": 0.14, "Vzz_axis": "towards a neighbouring S", "isotope": "17O", "quadrupole_coupling_size_MHz": 8.21, "highest_NQR_line_MHz": 2.45}, "O4": {"Vzz_1e21_V_per_m2": 14.7, "asymmetry": 0.85, "Vzz_axis": "at 50° to the line to its nearest atom, an H", "isotope": "17O", "quadrupole_coupling_size_MHz": 9.1, "highest_NQR_line_MHz": 2.47}, "O5": {"Vzz_1e21_V_per_m2": 13.1, "asymmetry": 0.19, "Vzz_axis": "towards a neighbouring S", "isotope": "17O", "quadrupole_coupling_size_MHz": 8.08, "highest_NQR_line_MHz": 2.41}, "O6": {"Vzz_1e21_V_per_m2": 14.8, "asymmetry": 0.93, "Vzz_axis": "at 47° to the line to its nearest atom, an H", "isotope": "17O", "quadrupole_coupling_size_MHz": 9.16, "highest_NQR_line_MHz": 2.45}, "O7": {"Vzz_1e21_V_per_m2": -13.7, "asymmetry": 0.06, "Vzz_axis": "at 73° to the line to its nearest atom, an H", "isotope": "17O", "quadrupole_coupling_size_MHz": 8.49, "highest_NQR_line_MHz": 2.54}, "O8": {"Vzz_1e21_V_per_m2": 13.1, "asymmetry": 0.23, "Vzz_axis": "towards a neighbouring S", "isotope": "17O", "quadrupole_coupling_size_MHz": 8.12, "highest_NQR_line_MHz": 2.41}, "O9": {"Vzz_1e21_V_per_m2": 13.5, "asymmetry": 0.36, "Vzz_axis": "towards a neighbouring S", "isotope": "17O", "quadrupole_coupling_size_MHz": 8.34, "highest_NQR_line_MHz": 2.44}}}, "ground_state": {"method": "r²SCAN+rVV10", "program": "dft", "energy_above_hull_meV_per_atom": 1, "magnetic_order": "none"}, "notes_on_the_results": {"notes": ["By Löwdin's projections, O4's p orbital along the axis of Vzz holds 1.39 electrons, and the two across it 1.79 each on average; O6's p orbital along the axis of Vzz holds 1.39 electrons, and the two across it 1.80 each on average; O7's p orbital along the axis of Vzz holds 1.92 electrons, and the two across it 1.52 each on average. These counts move charge from anions to cations, so they compare only between sites with like neighbours, and to about 0.03 electron. In our tests such counts followed large changes of a gradient, but not always those of about 10%.", "Where the asymmetry is near 1, Vzz's sign and axis say little."]}, "run_times": {"this_property": ["r²SCAN+rVV10 single point with electric field gradients (68 atoms, 60 k-points): 28 s on 16 vCPUs (AMD EPYC).", "r²SCAN+rVV10 single point (68 atoms, 60 k-points): 52 s on 16 vCPUs (AMD EPYC).", "Together these used 21 vCPU-minutes."]}}